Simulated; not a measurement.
{"formula": "Rb4CoO4", "space_group": "P-1", "property": "relaxed structure and formation energy", "method": {"name": "r²SCAN+U (U = 2.3 eV on Co)", "program": "dft", "known_error": "On oxides and halides with a U in our tests, it missed measured formation enthalpies by 0.03 eV per atom and volumes by 1% on average. Its competing phases and elements may have used any of our builds. Put on one zero, their energies agreed within 0.13 meV per atom in nine of ten, but about one magnetic run in fifty ended in another state."}, "notes": ["The hull is built from a list of measured and predicted phases of these elements, in the same method. Most of those were relaxed by a learned potential and then loosely by DFT, which in a few left the potential's cell as it was.", "The energies of the metals with a U, and of O₂, F₂ and Cl₂, each have a shift that is fitted to measured formation enthalpies.", "A label such as Rb1 counts that element's sites, in the structure's order.", "The formation energy is relative to bcc Rb, Co's fitted energy and O₂'s fitted energy.", "Its gap is called direct or indirect in the zone of the magnetic cell, which is twice as large as the crystal's primitive cell and folds its bands.", "In our tests on oxides, the gap in r²SCAN with a U missed measured ones by 0.5 eV on average, and was about as often too wide as too narrow.", "r²SCAN+U can choose the wrong magnetic order, or give one to a crystal that really has none."], "caution": "Some of these results are doubtful; see the notes after them.", "values": {"formation_energy_eV_per_atom": -1.399, "energy_above_hull_meV_per_atom": 0, "band_gap_eV": 2.06, "gap_is_direct": false, "least_direct_gap_eV": 2.09, "density_g_per_cm3": 4.09, "volume_Å3_per_atom": 20.95, "magnetic_order": "antiferromagnetic", "kind_of_order_is_decided_in_this_method": true, "net_moment_μB_per_formula_unit": 0.0, "dimensions_of_bonding": 3, "is_polar": false, "nearest_neighbours_Å": {"Co–O": 1.81, "Rb–O": 2.7}, "neighbours": {"Rb1": "6 O at 2.70 to 3.24 Å", "Rb2": "5 O (4 at 2.70 to 2.81 and 1 at 3.20 Å)", "Rb3": "6 O at 2.82 to 3.31 Å and 1 Co at 3.25 Å", "Rb4": "5 O at 2.73 to 3.01 Å [distorted RbO₅ square pyramid]", "Co": "4 O (3 at 1.81 and 1 at 1.82 Å) [CoO₄ tetrahedron, angles 104 to 113°]", "O1 and O2": "1 Co at 1.81 Å and 5 Rb at 2.70 to 2.97 Å", "O3 and O4": "1 Co at 1.81 to 1.82 Å and 6 Rb at 2.77 to 3.31 Å"}, "shortest_distances_of_other_pairs_Å": {"Rb–Rb": 3.41}, "lowest_mixture_of_other_formulas": [{"formula": "Rb6Co2O7", "space_group": "P2_1/c", "share_of_atoms": 0.833, "formation_energy_eV_per_atom": -1.422, "structure_is_from": "the Materials Project"}, {"formula": "Rb2O", "space_group": "Fm-3m", "share_of_atoms": 0.167, "formation_energy_eV_per_atom": -1.109, "structure_is_from": "the Materials Project"}], "energy_above_that_mixture_meV_per_atom": -29}, "structure": {"cell": {"a": 6.844, "b": 6.834, "c": 9.343, "alpha": 74.01, "beta": 83.42, "gamma": 63.87}, "sites": [["Rb", "2i", 0.2515, 0.4228, 0.1374], ["Rb", "2i", 0.3002, 0.2641, 0.542], ["Rb", "2i", 0.1787, 0.881, 0.3624], ["Rb", "2i", 0.268, 0.0057, 0.9335], ["Co", "2i", 0.2322, 0.6361, 0.7545], ["O", "2i", 0.0558, 0.7612, 0.896], ["O", "2i", 0.0472, 0.6492, 0.6244], ["O", "2i", 0.4346, 0.3506, 0.8277], ["O", "2i", 0.3565, 0.8234, 0.6629]], "relaxed_in": "r²SCAN+U (U = 2.3 eV on Co)", "before_relaxation": {"source": "a calculated one from the Open Quantum Materials Database", "space_group": "P-1", "cell": {"a": 6.546, "b": 6.61, "c": 9.839, "alpha": 71.67, "beta": 78.65, "gamma": 66.15}, "sites": [["Rb", "2i", 0.2107, 0.4713, 0.1235], ["Rb", "2i", 0.2438, 0.2679, 0.5333], ["Rb", "2i", 0.246, 0.9033, 0.343], ["Rb", "2i", 0.2836, 0.0083, 0.9327], ["Co", "2i", 0.268, 0.6611, 0.7497], ["O", "2i", 0.0442, 0.803, 0.8699], ["O", "2i", 0.1251, 0.6641, 0.6087], ["O", "2i", 0.4349, 0.3725, 0.8453], ["O", "2i", 0.4484, 0.8275, 0.6883]]}}, "notes_on_the_results": {"notes": ["DFT reaches this structure both by itself and after a learned potential has taken the relaxation's first steps. No distortion of lower symmetry was looked for, except any that an order of spins or orbitals brings, so the crystal may be unstable against one.", "The crystal's relaxation moved far from the starting structure.", "Another structure of this formula, one built by analogy with a form of Rb₄SiO₄, in space group P2_1/c, lies 4 meV per atom below the crystal, which counts as a tie, and its volume is about 2% smaller.", "Occupations of the d shells' natural orbitals, out of 1 for each spin, with U = 2.3 eV on Co: Co, majority 1.00 × 2, 0.99 × 3 and minority 0.44 × 2, 0.42, 0.32, 0.31."]}, "run_times": {"relaxation_and_ground_state": ["The learned potential PET-OMat, first guess at the structure, which DFT may not use (18 atoms): 18 s on 4 vCPUs (AMD EPYC).", "r²SCAN+U single point, 27 runs: from 6 s (18 atoms, 18 k-points, light settings) to 1.8 min (36 atoms, 45 k-points, spin-polarised, light settings) on 4 vCPUs, summing to 18 min.", "r²SCAN+U single point, 6 runs (36 atoms, spin-polarised, light settings): from 10 s (12 k-points) to 55 s (60 k-points) on 16 vCPUs, summing to 2.2 min.", "r²SCAN+U single point, 2 runs (spin-polarised): 4 s (18 atoms, 120 k-points) and 4 s (36 atoms, 60 k-points) on one H100 GPU.", "r²SCAN+U relaxation (18 atoms, 40 k-points, spin-polarised, 8 steps): 6 s on one H100 GPU.", "r²SCAN+U relaxation, 3 runs (18 atoms, spin-polarised): from 37 s (32 k-points, 2 steps) to 82 s (24 k-points, 9 steps) on 4 vCPUs, summing to 2.9 min.", "r²SCAN+U relaxation (18 atoms, 18 k-points, spin-polarised, 2 steps): 13 s on 16 vCPUs (Intel Xeon).", "r²SCAN+U single point with band energies (36 atoms, 60 k-points, bands at 83 k-points, spin-polarised): 2.5 min on 16 vCPUs (Intel Xeon).", "r²SCAN+U single point with band energies (36 atoms, 60 k-points, bands at 31 k-points, spin-polarised): 4 s on one H100 GPU.", "Together these used 2.7 vCPU-hours and 18 s of an H100."]}}